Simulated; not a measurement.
{"series": "Permittivity and gap: perovskite SrTiO₃ with 1 M for Ti in 4 formula units, as a (110) film clamped to the lattice of SrRuO₃", "what_changes": "M", "about": "These values are gathered from the members' own records, and the series may have further members that aren't given here. A pair of members is compared in the methods that have both. The methods disagree on it if two put it in opposite orders, each by more than any stated margin, and it's otherwise too close to tell if one is within that margin. Signs are counted likewise. A percentage is null where the mean size is within the margin. Agreement between methods doesn't show that they're right.", "quantities": [{"quantity": "1000 over the static permittivity normal to the film", "methods_and_checks": ["DFT in VASP at 0 K, in small ordered cells, from structures that the learned potential PET-MAD proposed. Each functional has its own relaxations. A ferroelectric cell's permittivity is that of one frozen domain. So a dopant or strain that makes it more polar can lower it here, and yet raise it at room temperature, by bringing the Curie point nearer. No such permittivity has a check against measurements. Of the checks against measurements that bear on such cells, r²SCAN+rVV10 passed 2 and missed 4, as the members' records say. It missed the check of changes with doping and alloying. A doped cell is one arrangement in one shape of cell, either of which can decide the sign of a change. Undoped SrTiO₃ is slightly ferroelectric here in r²SCAN+rVV10 and PBEsol, but not in the LDA, so a change that undoes this can raise its permittivity. The real crystal isn't polar even when cold, because of its ions' quantum motion, which is left out here."], "members": [{"member": "Hf", "note": "By formal charges, its ions' shifts give a polarisation in µC/cm² of 9.6 in r²SCAN+rVV10, 12.2 in PBEsol and 7 in the LDA. Its own record lists a doubt.", "r²SCAN+rVV10": 6.0, "PBEsol": 8.1, "LDA": 3.8}, {"member": "Zr", "note": "By formal charges, its ions' shifts give a polarisation in µC/cm² of 11.1 in r²SCAN+rVV10, 13.6 in PBEsol and 9.2 in the LDA. Its own record lists a doubt.", "r²SCAN+rVV10": 7.4, "PBEsol": 9.1, "LDA": 5.8}], "agreement": {"margin": 0.3, "all methods": {"on_each_member's_sign": {"agree": 2, "disagree": 0}, "on_each_pair's_order": {"agree": 1, "disagree": 0}}, "PBEsol against r²SCAN+rVV10": {"on_each_member's_sign": {"agree": 2, "disagree": 0}, "on_each_pair's_order": {"agree": 1, "disagree": 0}, "mean_difference": 1.9, "mean_absolute_difference_as_percent_of_the_mean_size": 28.4, "mean_absolute_difference_in_changes_between_members_as_percent_of_their_mean_size": 28.6}, "LDA against r²SCAN+rVV10": {"on_each_member's_sign": {"agree": 2, "disagree": 0}, "on_each_pair's_order": {"agree": 1, "disagree": 0}, "mean_difference": -1.9, "mean_absolute_difference_as_percent_of_the_mean_size": 28.4, "mean_absolute_difference_in_changes_between_members_as_percent_of_their_mean_size": 42.9}}}, {"quantity": "1000 over the mean static permittivity", "methods_and_checks": ["DFT in VASP at 0 K, in small ordered cells, from structures that the learned potential PET-MAD proposed. Each functional has its own relaxations. A ferroelectric cell's permittivity is that of one frozen domain. So a dopant or strain that makes it more polar can lower it here, and yet raise it at room temperature, by bringing the Curie point nearer. No such permittivity has a check against measurements. Of the checks against measurements that bear on such cells, r²SCAN+rVV10 passed 2 and missed 4, as the members' records say. It missed the check of changes with doping and alloying. A doped cell is one arrangement in one shape of cell, either of which can decide the sign of a change. Undoped SrTiO₃ is slightly ferroelectric here in r²SCAN+rVV10 and PBEsol, but not in the LDA, so a change that undoes this can raise its permittivity. The real crystal isn't polar even when cold, because of its ions' quantum motion, which is left out here."], "members": [{"member": "Hf", "note": "By formal charges, its ions' shifts give a polarisation in µC/cm² of 9.6 in r²SCAN+rVV10, 12.2 in PBEsol and 7 in the LDA. Its own record lists a doubt.", "r²SCAN+rVV10": 8.6, "PBEsol": 10.8, "LDA": 5.0}, {"member": "Zr", "note": "By formal charges, its ions' shifts give a polarisation in µC/cm² of 11.1 in r²SCAN+rVV10, 13.6 in PBEsol and 9.2 in the LDA. Its own record lists a doubt.", "r²SCAN+rVV10": 10.1, "PBEsol": 11.7, "LDA": 6.7}], "agreement": {"margin": 0.3, "all methods": {"on_each_member's_sign": {"agree": 2, "disagree": 0}, "on_each_pair's_order": {"agree": 1, "disagree": 0}}, "PBEsol against r²SCAN+rVV10": {"on_each_member's_sign": {"agree": 2, "disagree": 0}, "on_each_pair's_order": {"agree": 1, "disagree": 0}, "mean_difference": 1.9, "mean_absolute_difference_as_percent_of_the_mean_size": 20.3, "mean_absolute_difference_in_changes_between_members_as_percent_of_their_mean_size": 40.0}, "LDA against r²SCAN+rVV10": {"on_each_member's_sign": {"agree": 2, "disagree": 0}, "on_each_pair's_order": {"agree": 1, "disagree": 0}, "mean_difference": -3.5, "mean_absolute_difference_as_percent_of_the_mean_size": 37.4, "mean_absolute_difference_in_changes_between_members_as_percent_of_their_mean_size": 13.3}}}, {"quantity": "the permittivity between fields of ±1 MV/cm normal to the film", "methods_and_checks": ["DFT in VASP at 0 K, in small ordered cells, from structures that the learned potential PET-MAD proposed. Each functional has its own relaxations. Of the checks against measurements that bear on such cells, r²SCAN+rVV10 passed none and missed 1, as the members' records say. A doped cell is one arrangement in one shape of cell, either of which can decide the sign of a change."], "members": [{"member": "Hf", "note": "The field switches it in every functional. Its own record lists a doubt.", "r²SCAN+rVV10": 207.0, "PBEsol": 224.0, "LDA": 191.0}, {"member": "Zr", "note": "The field switches it in every functional. Its own record lists a doubt.", "r²SCAN+rVV10": 229.0, "PBEsol": 245.0, "LDA": 209.0}], "agreement": {"margin": 6.3, "all methods": {"on_each_member's_sign": {"agree": 2, "disagree": 0}, "on_each_pair's_order": {"agree": 1, "disagree": 0}}, "PBEsol against r²SCAN+rVV10": {"on_each_member's_sign": {"agree": 2, "disagree": 0}, "on_each_pair's_order": {"agree": 1, "disagree": 0}, "mean_difference": 16.5, "mean_absolute_difference_as_percent_of_the_mean_size": 7.6, "mean_absolute_difference_in_changes_between_members_as_percent_of_their_mean_size": 4.5}, "LDA against r²SCAN+rVV10": {"on_each_member's_sign": {"agree": 2, "disagree": 0}, "on_each_pair's_order": {"agree": 1, "disagree": 0}, "mean_difference": -18.0, "mean_absolute_difference_as_percent_of_the_mean_size": 8.3, "mean_absolute_difference_in_changes_between_members_as_percent_of_their_mean_size": 18.2}}}, {"quantity": "the gap, in eV", "methods_and_checks": ["DFT in VASP at 0 K, in small ordered cells, from structures that the learned potential PET-MAD proposed. Each functional has its own relaxations, but for the hybrids and any G₀W₀, which are on the r²SCAN+rVV10 structures. Of the checks against measurements that bear on such cells, HSE06 passed 1 and missed none, as the members' records say. A doped cell is one arrangement in one shape of cell, either of which can decide the sign of a change."], "members": [{"member": "Hf", "note": "Its own record lists a doubt.", "r²SCAN+rVV10": 2.65, "PBEsol": 2.34, "LDA": 2.17, "HSE06": 3.79, "dielectric-dependent hybrid": 3.88}, {"member": "Zr", "note": "Its own record lists a doubt.", "r²SCAN+rVV10": 2.7, "PBEsol": 2.38, "LDA": 2.22, "HSE06": 3.84, "dielectric-dependent hybrid": 3.92}], "agreement": {"margin": 0.02, "all methods": {"on_each_member's_sign": {"agree": 2, "disagree": 0}, "on_each_pair's_order": {"agree": 1, "disagree": 0}}, "PBEsol against r²SCAN+rVV10": {"on_each_member's_sign": {"agree": 2, "disagree": 0}, "on_each_pair's_order": {"agree": 1, "disagree": 0}, "mean_difference": -0.315, "mean_absolute_difference_as_percent_of_the_mean_size": 11.8, "mean_absolute_difference_in_changes_between_members_as_percent_of_their_mean_size": 20.0}, "LDA against r²SCAN+rVV10": {"on_each_member's_sign": {"agree": 2, "disagree": 0}, "on_each_pair's_order": {"agree": 1, "disagree": 0}, "mean_difference": -0.48, "mean_absolute_difference_as_percent_of_the_mean_size": 17.9, "mean_absolute_difference_in_changes_between_members_as_percent_of_their_mean_size": 0.0}, "HSE06 against r²SCAN+rVV10": {"on_each_member's_sign": {"agree": 2, "disagree": 0}, "on_each_pair's_order": {"agree": 1, "disagree": 0}, "mean_difference": 1.14, "mean_absolute_difference_as_percent_of_the_mean_size": 42.6, "mean_absolute_difference_in_changes_between_members_as_percent_of_their_mean_size": 0.0}, "dielectric-dependent hybrid against r²SCAN+rVV10": {"on_each_member's_sign": {"agree": 2, "disagree": 0}, "on_each_pair's_order": {"agree": 1, "disagree": 0}, "mean_difference": 1.22, "mean_absolute_difference_as_percent_of_the_mean_size": 45.8, "mean_absolute_difference_in_changes_between_members_as_percent_of_their_mean_size": 20.0}}}]}